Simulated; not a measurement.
{"molecule": "SiMe2(NHMe)", "what": "The cross section and rate for the ionisation of dimethyl(methylamido)silicon by electrons, with its polarisability, in the gas", "formula": "C3H10NSi", "ligands": {"Me": "methyl", "NHMe": "methylamido"}, "about": "Each species is calculated as one molecule in vacuum, in its lowest form found. Molecules are chosen to fill series, and some have never been made.", "series": ["The ions of MMe2(NHMe), in the gas", "The ions of Si(NHMe)X2, in the gas", "The ions of SiMe2X, in the gas", "The ions of SiMeₙ(NHMe), in the gas"], "method": {"structure": "The lowest form found of the neutral, a doublet, from starts that the learned potential OrbMol-v2 proposed. It was relaxed in ωB97X-D3(BJ), in PySCF.", "cross_section": "The binary-encounter-Bethe (BEB) model of Kim and Rudd (Phys. Rev. A 50, 3954), a formula with no fitted constant, on the binding and kinetic energies of Hartree–Fock orbitals from PySCF 2.15.1. Those are in def2-TZVP. The level with the largest share (97%) of the orbital that ωB97X-D3(BJ)'s ion lacks is moved to ωB97M-V's vertical ionisation energy, as is any that lies above that, and the others keep Hartree–Fock's energies, which are often too deep. The rates depend strongly on those levels, so they're rougher than the peak. It's the total over all the ions that a collision gives, but leaves out excitation followed by autoionisation. Orbitals of like energies are listed together. Atoms beyond Ne have that basis uncontracted, and SBKJC core potentials, after Huo and Kim (Chem. Phys. Lett. 319, 576). Ionisation from those cores is left out.", "on_G₀W₀'s_levels": "The same sum, on ωB97X-D3(BJ)'s orbitals in that basis, with their binding energies from PySCF's G₀W₀ (density-fitted, by analytic continuation), and with no level moved. Each estimates a band of the photoelectron spectrum, without spin–orbit coupling, though beyond about 20 eV a real band often breaks up into satellites. Levels that DFT puts deeper than 40 eV only keep DFT's energies, and are marked so. A level's make-up is Löwdin's, in the free atoms' orbitals. Each spin has levels of its own, which only roughly stand for the ion's multiplets.", "dipole_and_polarisability": "ωB97M-V without its VV10 term, in PySCF, with all electrons in x2c-TZVPPall and diffuse functions. The polarisability is the electronic part alone, from the dipole in small static fields."}, "checks_against_measurements": ["On 13 measured peak cross sections of main-group molecules (etchants, CO2 and halides of Si, Ga, Ge and Sn), BEB on Hartree–Fock's levels is off by a mean of 1.54 Å² (20.6%), and it misses the limits that were set beforehand (20% in values, 50% in their differences, and 85% of those with the right sign). Its mean signed error is -9.8%, and its largest is 3.71 Å². Its differences between related molecules are 38% off, and 10 of the 11 that are clearly not zero have the right sign. On those 13, BEB on G₀W₀'s levels is off by 22.7%, and misses the limits too. On 7 more (alcohols, oxides of nitrogen and C2H2), which are too few to judge, the two are off by 12.5% and 20.6%, or 16.1% and 19.5% with a rough value for SiMe4.", "The rates, and the cross sections away from the peak, aren't checked.", "On 240 measured photoelectron bands up to 20 eV, of 50 small closed-shell molecules with no metal (matched in order), G₀W₀ is off by a mean of 0.24 eV (1.6%) and at most 1.0 eV, which passes the limit of 3% that was set beforehand. On 58 measured first bands of closed shells, many with heavy atoms, G₀W₀ is off by a mean of 0.15 eV (1.3%) and at most 0.5 eV, which passes the limit of 3% that was set beforehand. Radicals' aren't checked.", "On 16 measured polarisabilities (of hydrides, halides, three metallocenes and OsO4), ωB97M-V is off by a mean of 0.31 Å³ (3.6%), which passes the limit of 6% that was set beforehand, as do its trends. It had no case like this one, so this counts as unchecked."], "vertical_ionisation_energy_eV": {"ωB97M-V": 6.49, "PBE0-D3(BJ)": 6.62, "r²SCAN-D4": 6.6, "B2GP-PLYP-D3(BJ)": 6.55, "CCSD(T)": 6.57}, "Hartree–Fock_orbitals_[binding_eV,kinetic_eV,electrons]": [[7.6, 24.2, 1, "moved to the ionisation energy"], [10.1, 38.0, 1], [11.1, 35.5, 1], [11.6, 28.2, 1], [11.9, 28.5, 1], [12.8, 33.6, 1], [13.1, 34.3, 1], [14.5, 27.1, 5], [14.8, 25.1, 2], [15.3, 24.0, 2], [15.7, 25.9, 2], [16.0, 27.3, 1], [16.6, 32.1, 2], [18.4, 28.1, 2], [24.2, 37.7, 2], [25.0, 33.0, 2], [25.8, 30.1, 2], [31.6, 46.6, 2], [305.2, 435.9, 6], [422.6, 601.8, 2]], "BEB_cross_section_Å²": {"8 eV": 0.341, "10 eV": 0.757, "12 eV": 1.27, "15 eV": 2.46, "20 eV": 5.68, "30 eV": 10.3, "50 eV": 13.9, "70 eV": 14.6, "100 eV": 14.0, "200 eV": 10.9, "500 eV": 6.31, "1000 eV": 3.8}, "its_peak": {"eV": 70, "Å²": 14.6}, "BEB_rate_coefficient_for_Maxwellian_electrons_m³_per_s": {"kT = 2 eV": {"value": 9.5e-16, "with_the_methods'_highest_and_lowest_ionisation_energies": [8.7e-16, 9.5e-16]}, "kT = 3 eV": {"value": 4.7e-15, "with_the_methods'_highest_and_lowest_ionisation_energies": [4.5e-15, 4.7e-15]}, "kT = 5 eV": {"value": 2.3e-14, "with_the_methods'_highest_and_lowest_ionisation_energies": [2.3e-14, 2.3e-14]}, "kT = 10 eV": {"value": 1.1e-13, "with_the_methods'_highest_and_lowest_ionisation_energies": [1.1e-13, 1.1e-13]}}, "on_G₀W₀'s_levels": {"G₀W₀_levels_[binding_eV,kinetic_eV,electrons,make-up]": [[6.9, 25.0, 1, "47% Si 3p"], [9.3, 38.0, 1, "70% N 2p"], [10.0, 36.2, 1, "59% N 2p"], [10.9, 28.9, 1, "68% C 2p"], [11.2, 29.2, 1, "69% C 2p"], [12.1, 35.2, 2, "38% C 2p, 29% N 2p"], [13.7, 27.7, 5, "57% C 2p, 37% H 1s"], [14.0, 25.5, 2, "58% C 2p, 36% H 1s"], [14.5, 24.6, 3, "57% C 2p, 30% H 1s"], [14.9, 26.9, 2, "52% C 2p, 28% H 1s"], [15.5, 33.1, 2, "39% C 2p, 32% N 2p"], [16.9, 28.3, 2, "44% N 2p, 24% C 2p"], [21.7, 38.9, 2, "35% H 1s, 34% C 2s"], [22.1, 33.9, 2, "50% C 2s, 37% H 1s"], [22.6, 30.5, 2, "49% C 2s, 34% H 1s"], [27.2, 47.3, 2, "50% N 2s"], [279.3, 435.5, 6, "99% C 1s", "DFT's"], [391.5, 601.4, 2, "100% N 1s", "DFT's"]], "BEB_cross_section_Å²": {"8 eV": 0.207, "10 eV": 0.62, "12 eV": 1.29, "15 eV": 2.87, "20 eV": 6.59, "30 eV": 11.7, "50 eV": 15.5, "70 eV": 16.1, "100 eV": 15.4, "200 eV": 11.9, "500 eV": 6.82, "1000 eV": 4.1}, "its_peak": {"eV": 68, "Å²": 16.1}, "BEB_rate_coefficient_for_Maxwellian_electrons_m³_per_s": {"kT = 2 eV": 8.4e-16, "kT = 3 eV": 4.8e-15, "kT = 5 eV": 2.6e-14, "kT = 10 eV": 1.2e-13}, "agreement": "Its first level, at 6.90 eV, is 6% above ωB97M-V's vertical ionisation energy. Its peak is 10% above that on Hartree–Fock's levels, and its rate at kT = 3 eV is 2% above theirs."}, "in_ωB97M-V": {"dipole_moment_D": 0.94, "mean_polarisability_Å³": 12.5}, "atoms_in_ωB97X-D3(BJ)_Å": "Si 0.000 0.000 0.000; C 1.447 0.209 -1.184; H 1.073 0.321 -2.214; H 2.025 1.113 -0.924; H 2.129 -0.655 -1.172; C -1.166 1.471 -0.107; H -0.618 2.410 0.079; H -1.980 1.394 0.631; H -1.627 1.531 -1.105; C 1.687 -0.895 2.076; N 0.608 -0.030 1.622; H 2.229 -0.439 2.921; H 2.414 -1.035 1.262; H 1.343 -1.898 2.390; H -0.052 0.192 2.355", "run_times": ["ωB97X-D3(BJ) relaxations of a neutral species, with its vibrations, and its single points in four functionals and with spin–orbit coupling, and its ions at that structure, its Hartree–Fock orbitals and its dipole in small fields, in PySCF (15 atoms): 712 s on 4 vCPUs (AMD EPYC).", "ωB97X-D3(BJ) single points of a neutral and its cation, with the neutral's Hartree–Fock orbitals and G0W0 levels, in PySCF (15 atoms): 92 s on 4 vCPUs (Intel Xeon)."]}